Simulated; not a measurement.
{"formula": "LaZn2", "space_group": "Imma", "property": "surface energy and work function", "of": {"face": "(1 0 1)", "terminations": ["half a plane of Zn, with La at 1.16 Å beneath it as cut", "half a plane of Zn, with 2 Zn at 1.30 Å beneath it as cut"]}, "method": {"name": "r²SCAN on a slab", "program": "dft", "known_error": "In our r²SCAN tests, work functions were 0.2 eV too low on average and up to 0.7 (37 faces of 16 crystals), and five elements' mean surface energies within 21% of measurement; compounds' are untested."}, "notes": ["The surface stress is rough: in our test on one face of a metal, it went from 0.8 to 1.9 N/m with the mesh and the thickness.", "The cut leaves half of one plane on each side, and a face that ends in a whole plane can have very different values.", "The cut breaks 29.8 La–Zn (3.14 to 3.46 Å), 9.0 Zn–Zn (2.63 to 2.67 Å) and 3.0 La–La (3.88 Å) bonds per nm², for the two new faces together.", "The slab's two sides differ, so its energy and stress are their means, and any pair of numbers is in the order of the terminations.", "The slab is bare and stoichiometric. A learned potential (PET-OMat) chose its cut and starting positions, from which r²SCAN relaxed it, with its middle held. A reconstruction may have been missed, and no other thickness was tried."], "caution": "The crystal's structure or ground state is in some doubt; see the notes after the results.", "structure": {"cell": {"a": 4.67, "b": 7.611, "c": 7.466}, "sites": [["La", "4e", 0, 0.25, 0.0425], ["Zn", "8h", 0, 0.0632, 0.6636]], "relaxed_in": "r²SCAN", "starting_structure": "a calculated one from the Materials Project", "slab": {"atoms": 48, "thickness_A": 15.8, "surface_cell": {"a": 5.82, "b": 11.64, "gamma": 98.3}}}, "values": {"mean_surface_energy_J_per_m2": 1.18, "work_function_eV": [3.49, 3.95], "mean_tensile_surface_stress_averaged_over_directions_N_per_m": 0.3, "outer_atoms_move_out_from_slab_middle_A": [{"Zn": -0.15}, {"Zn": -0.43}]}, "ground_state": {"method": "r²SCAN", "program": "dft", "energy_above_hull_meV_per_atom": 0, "magnetic_order": "none"}, "notes_on_the_results": {"notes": ["Another cut of this face gives 1.16 J/m², as the mean of its two sides.", "The remaining notes are on the crystal's structure and ground state.", "Learned potentials relaxed some other structures of this formula and put them higher, and DFT didn't calculate them, so one may still be lower."]}, "run_times": {"this_property": ["The learned potential PET-OMat, first guess at the structure, which DFT may not use (6 atoms): 9 s on 4 vCPUs (Intel Xeon).", "The learned potential PET-OMat, screening and relaxations of candidate slabs, 3 runs (at most 112 atoms): from 30 s (1 face) to 2.6 min (12 faces) on 16 vCPUs, summing to 3.8 min.", "r²SCAN relaxation in a fixed cell, 4 runs (cell with vacuum): from 27 s (18 atoms, 64 k-points, 5 steps) to 3.4 min (48 atoms, 28 k-points, 4 steps) on 16 vCPUs (AMD EPYC), summing to 6.2 min.", "r²SCAN single point, 8 runs: from 12 s (6 atoms, 1,700 k-points) to 4.8 min (48 atoms, 50 k-points, cell with vacuum) on 16 vCPUs (AMD EPYC), summing to 9.9 min.", "Together these used 5.3 vCPU-hours.", "These runs were for 4 cuts of its faces together."]}}